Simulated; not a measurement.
{"formula": "Ca5Te4Se", "space_group": "Immm", "property": "electric field gradients and quadrupole couplings", "method": {"name": "r²SCAN+rVV10", "program": "dft", "known_error": "In our tests on 74 crystals, 83 quadrupole couplings of various elements lay typically 10% from the measured ones, and within 25% four times in five, though small ones can be far off."}, "notes": ["The gradients are for atoms at rest. Vzz is the tensor's principal value of largest size. A coupling is the size of eQVzz/h, for the isotope's tabulated quadrupole moment Q (Stone, IAEA, INDC(NDS)-0833, 2021). A site's number counts its element's sites in the structure's order.", "Spin–orbit coupling is left out, which can move the gradients at and beside Te. In our tests it moved some heavy elements' by next to nothing, and Bi's in Bi₂Se₃ by over half.", "The remaining notes are on the crystal's structure and ground state.", "The gap in r²SCAN+rVV10 is typically 20 to 30% too narrow, by our tests.", "With spin–orbit coupling a gap in r²SCAN+rVV10 is usually too narrow, so it needn't be nearer the real one than the gap without."], "values": {"sites": {"Ca1": {"Vzz_1e21_V_per_m2": 1.23, "asymmetry": 0.05, "Vzz_axis": "along b (towards a neighbouring Se)", "isotope": "43Ca", "quadrupole_coupling_size_MHz": 1.21, "highest_NQR_line_MHz": 0.26}, "Ca2": {"Vzz_1e21_V_per_m2": -0.26, "asymmetry": 0.63, "Vzz_axis": "along b (towards a neighbouring Te)", "isotope": "43Ca", "quadrupole_coupling_size_MHz": 0.261, "highest_NQR_line_MHz": 0.054}, "Ca3": {"Vzz_1e21_V_per_m2": 0.21, "asymmetry": 0.31, "Vzz_axis": "along c", "isotope": "43Ca", "quadrupole_coupling_size_MHz": 0.209, "highest_NQR_line_MHz": 0.044}, "Te1": {"Vzz_1e21_V_per_m2": -0.84, "asymmetry": 0.69}, "Te2": {"Vzz_1e21_V_per_m2": 1.48, "asymmetry": 0.17}, "Se": {"Vzz_1e21_V_per_m2": -2.67, "asymmetry": 0.11}}}, "structure": {"cell": {"a": 4.417, "b": 6.276, "c": 22.169}, "sites": [["Ca", "2a", 0, 0, 0], ["Ca", "4i", 0, 0, 0.2018], ["Ca", "4i", 0, 0, 0.4077], ["Te", "4j", 0.5, 0, 0.0995], ["Te", "4j", 0.5, 0, 0.3034], ["Se", "2d", 0.5, 0, 0.5]], "relaxed_in": "r²SCAN+rVV10", "starting_structure": "a calculated one from the Alexandria database"}, "ground_state": {"method": "r²SCAN+rVV10", "program": "dft", "energy_above_hull_meV_per_atom": 17, "magnetic_order": "none"}, "run_times": {"this_property": ["r²SCAN+rVV10 single point with electric field gradients (10 atoms, 120 k-points): 23 s on 4 vCPUs (AMD EPYC)."]}}